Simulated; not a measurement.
{"step": "SiH(CH3)3* → SiH(CH3)2* + CH3*", "covered_by": "Br*, 6 in the cell, or 5.3 a nm²", "face": "Mo(110)", "about": "Part of a network of reactions for the thermal atomic layer deposition of Mo on itself. The slab was cut from the crystal at rev-vdW-DF2's lattice (a = 3.149 Å), and is 6.7 Å thick, with its lowest 50% of atoms held. In rev-vdW-DF2's tests of this slab with Cl, CO and an adatom, a finer k-mesh than the energies' moved an energy of adsorption by up to 0.03 eV (1.5%), a wider cell (where the site was the same) by 0.02 eV (0.8%), and more held layers by 0.02 eV (0.9%), where the percentages are of those energies' mean size. ", "method": "Plane-wave PAW DFT in our DFT code. rev-vdW-DF2 made the structures and vibrations, from starts that learned potentials proposed, and r²SCAN+rVV10, optB88-vdW and RPBE are single points on those structures. optB88-vdW is close kin to rev-vdW-DF2, so their agreement shows little. RPBE has no dispersion, so it binds large fragments too weakly, to the slab and to each other. A star marks what is adsorbed. Energies are electronic, with no zero-point energy unless they say so. PET-MAD ran with D3 dispersion. The slab is Mo64, with its lowest 32 atoms held, in a cell of 1.12 nm² by 25 Å, with a dipole correction. Its k-mesh is 2×2 shifted for structures and 3×3 for energies, which are extrapolated from a Gaussian smearing of 0.2 eV. Each energy had a search for lower electronic states. rev-vdW-DF2's also tested for a magnet, and the other methods have spin only where it found one. In a bond or a structure the slab's atoms are marked (s) and the layer's (l), and z is from the slab's highest atom under the layer alone. Atoms count as bonded within 1.22 times the sum of their covalent radii plus 0.1 Å, and hollows of different stacking aren't told apart. Wavenumbers are with the slab held still, so by the reduced mass the stretch of a bond to one of its atoms is too low, by up to about half where that atom is much the lighter. The layer is held still too, so the stretch of a heavy atom's bond to one of its light atoms can be several times too low. The layer's copies are spectators, and whatever the equation names is added to them. Every structure has that same count, which stay whole on the slab but are arranged anew, and its energy is taken against the layer alone, as its own search arranged it, which needn't be the lowest way. What is added can squeeze the spectators into the rest of a small cell, which can cost more than on a wide face at this coverage. Only a metal atom that is added, bare or in a complex, may bond to spectators, and not if one of its ligands is their like. Any other bond to one counts as another species, and so as another step. Whether such a layer would form, or last at a process's temperature, isn't tested here. Each reactant and product is at its lowest found, in a cell of its own with the whole layer. But SiH(CH3)3* was sought by landing the free molecule, so a lower form may lie behind a barrier. A path may pass through such a form, and the values still count from the given one.", "the_layer_alone_in_rev-vdW-DF2": {"copies_by_their_bonds": {"Br to 3 Mo": 6}}, "search": "The learned potential PET-MAD began 36 scans and 80 guesses with the bonds half made, tried tops in 128 further arrangements of the spectators, and refined the lowest. DFT tried 1 of its lowest paths, and a lower one may exist. Moves between sites, of the spectators too, are taken to be faster than the step.", "known_errors": ["Against 15 barriers of small molecules on Ru, Rh, Ir and NiAl, derived from measurements (three are those of functionals that match molecular beams, one of them RPBE), the mean absolute error was 0.41 eV (46% of the mean size) in rev-vdW-DF2, 0.50 (55%) in r²SCAN+rVV10, 0.35 (39%) in optB88-vdW and 0.16 (18%) in RPBE. On average rev-vdW-DF2 put the 7 from the gas 0.56 eV (77%) too low, the 5 splittings on the surface 0.29 eV (31%) too low and the 3 recombinations 0.28 eV (22%) too high. In rev-vdW-DF2, 29 differences between them of over 0.2 eV (0.87 on average) were 58% off, and 86% had the right sign. So rev-vdW-DF2 missed our pass mark (0.2 eV and 25%, with differences under 50% off and 85% right in sign). RPBE met it. Trends between faces are barely tested. No measured case had a halogen, a precursor or a large ligand, or was on Mo or a silicide.", "That check is of clean faces. Among spectators only two values were checked, water's binding among O on Ru and CO's barrier to burning among O on Rh (with 0.44 of a layer, against the measured 0.5), and the mean absolute error was 0.18 eV (20% of the mean size) in rev-vdW-DF2, 0.33 (37%) in r²SCAN+rVV10, 0.18 (21%) in optB88-vdW and 0.27 (30%) in RPBE. These are too few for a pass.", "A lower arrangement may exist. A fragment that is no step's reactant has seldom had such a start.", "Of 161 random states and tops on covered faces, a search twice as long from another seed found one lower by over 0.1 eV for 29 (18%), by 1.12 eV at most, and only a higher one for 25. It found one for 1 of the 2 that had none.", "In 14 random cases with no spin in the narrower cells, VASP's r²SCAN+rVV10 gave the saddles' heights over their two ends within 0.008 eV of this program's on average (1.0% of their mean size), and 0.04 eV at worst."], "outcome": "On the lowest proposed path DFT couldn't converge this step's saddle, so the barrier is only an estimate, which may be too high or too low. The top is no stationary point: DFT relaxed it with its reacting coordinates held where PET-MAD's path was highest, and with springs on any other bond within the adsorbate that was about to part. ", "top_above_the_reactants_eV": {"clean": {"rev-vdW-DF2": 0.67, "r²SCAN+rVV10": 0.61, "optB88-vdW": 0.88, "RPBE": 1.19}}, "top_above_the_free_molecule_eV": {"clean": {"rev-vdW-DF2": 0.25, "r²SCAN+rVV10": 0.07, "optB88-vdW": 0.39, "RPBE": 1.62}}, "in_rev-vdW-DF2": {"apart": {"SiH(CH3)3*": "H to 1 Mo"}, "at_the_top": {"bonds_to_the_slab_Å": {"C1–Mo(s)": [2.34], "Si5–Mo(s)": [2.52, 2.71, 2.77], "H6–Mo(s)": [1.8]}, "own_bonds_Å": {"Si5–H6": 1.71, "Si5–C7": 1.92, "Si5–C11": 1.91}, "bader_charge_e": -0.59, "bader_charges_e": {"C1": -0.41, "Si5": 1.63, "C7": -0.7, "C11": -0.65}, "work_function_eV": {"the_layer_alone": 4.43, "with_it": 4.24}, "wavenumbers_cm-1": "140i 93 105 159 177 191 208 244 254 316 330 362 380 419 527 602 636 644 703 714 780 813 1101 1137 1230 1249 1324 1376 1382 1392 1413 1419 1624 2741 2910 2946 2956 2998 3015 3031 3042 3062", "to_the_nearest_spectators_Å": ["H4–Br(l) 2.55", "H4–Br(l) 2.99", "H6–Br(l) 3.17"]}}, "notes": ["SiH(CH3)3* is bound differently on the clean face (no bond to the slab), so the two faces' values are of unlike states.", "In RPBE the reactant lies above the free molecule at this structure, so barriers and rates from that state mean little there."], "doubts": ["The barrier to getting through the layer from the gas has no estimate here, and may be what limits this step.", "Some of these results are doubtful; see the notes after them."], "notes_on_the_results": {"doubts": ["In rev-vdW-DF2 2 of 5 starts of SiH(CH3)3* on the clean face didn't stay as they were. The lowest of those became Si(CH3)3* + H*, 1.54 eV below the given state, which may be short-lived.", "On PET-MAD 35 of 112 starts of SiH(CH3)3* on the clean face broke up, so it may split as it lands. Its state is only the lowest that stayed whole."]}, "run_times": ["a search for a fragment's layers with the learned potential PET-MAD (78 atoms): 1,186 s on 16 vCPUs (AMD EPYC).", "anneals by molecular dynamics, and relaxations with a learned potential, and not DFT (70 atoms): 137 s on one shared H100.", "relaxations with a learned potential, and not DFT (70 atoms): 1 s on one shared H100.", "rev-vdW-DF2 relaxation of a slab in our DFT code, 5 runs (70 atoms): 35 to 246 s each on 16 vCPUs (AMD EPYC, Intel Xeon).", "rev-vdW-DF2 single point on a slab in our DFT code, with a search for lower electronic states, 4 runs (70 to 84 atoms): 18 to 619 s each on 16 vCPUs (AMD EPYC, Intel Xeon).", "a search for a fragment's poses with the learned potential PET-MAD (78 atoms): 502 s on 16 vCPUs (Intel Xeon).", "a search for a step's saddles with the learned potential PET-MAD, 2 runs (78 to 84 atoms): 1,346 to 4,132 s each on 16 vCPUs (AMD EPYC).", "a search for a fragment's poses among spectators with the learned potential PET-MAD (84 atoms): 463 s on 16 vCPUs (Intel Xeon).", "rev-vdW-DF2 search for a saddle and its ends in our DFT code, with the learned potential PET-MAD choosing the steps (84 atoms): 6,369 s on 16 vCPUs (Intel Xeon).", "r²SCAN+rVV10 single point on a slab in our DFT code, with a search for lower electronic states, 2 runs (70 to 84 atoms): 139 to 257 s each on 16 vCPUs (AMD EPYC, Intel Xeon).", "optB88-vdW single point on a slab in our DFT code, with a search for lower electronic states, 2 runs (70 to 84 atoms): 65 to 81 s each on 16 vCPUs (Intel Xeon).", "RPBE single point on a slab in our DFT code, with a search for lower electronic states, 2 runs (70 to 84 atoms): 48 to 60 s each on 16 vCPUs (AMD EPYC, Intel Xeon).", "rev-vdW-DF2 force constants of an adsorbate by finite differences in our DFT code, 3 runs (84 atoms): 453 to 1,053 s each on 16 vCPUs (AMD EPYC, Intel Xeon)."]}